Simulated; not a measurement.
{"formula": "C14H10Cl2Cu2N4", "space_group": "P2_1/c", "property": "Bader charges", "method": {"name": "r²SCAN+rVV10, with Bader's analysis of the density", "program": "our DFT code", "known_error": "In our tests on over 100 crystals, our DFT code's and VASP's mean charges of an element differed by 0.01 e in the median, and by about 0.3 e at most, in perchlorates, where our DFT code's match a calculation with all the electrons."}, "notes": ["Sites are numbered by element in the order of the structure's list, and are given only where an element's atoms differ by 0.05 e or more.", "A Bader charge is not an oxidation state: in a salt it's usually smaller, and in an alloy it also counts how the atoms share the space.", "Our own script averages the atoms' charges, and gives any maximum of the density on a bond between two like atoms of a non-metal or metalloid to those atoms.", "The remaining notes are on the crystal's structure and ground state.", "r²SCAN binds monovalent Cu in halides too weakly against divalent Cu and the metal, by 0.3 to 0.5 eV for each Cu atom in our tests against measurement. So it makes the real CuCl, CuBr and CuI unstable, and halides with less Cu too stable.", "r²SCAN+rVV10 puts Cu's and Ag's filled d levels too high, so such a compound's gap is typically 0.6 to 1.1 eV too narrow, and can close."], "caution": "The crystal's structure or ground state is in some doubt; see the notes after the results.", "structure": {"cell": {"a": 6.924, "b": 17.883, "c": 6.531, "beta": 122.28}, "sites": [["Cu", "4e", 0.217, 0.2346, 0.1232], ["C", "4e", 0.0318, 0.6008, 0.633], ["C", "4e", 0.1014, 0.6459, 0.0533], ["C", "4e", 0.1684, 0.5567, 0.8327], ["C", "4e", 0.2113, 0.5799, 0.0571], ["C", "4e", 0.3596, 0.5395, 0.2829], ["C", "4e", 0.4016, 0.037, 0.7801], ["C", "4e", 0.4615, 0.5761, 0.5073], ["N", "4e", 0.0676, 0.1641, 0.8595], ["N", "4e", -0.035, 0.6854, 0.8546], ["H", "4e", -0.0009, 0.5869, 0.4556], ["H", "4e", 0.1194, 0.6689, 0.2163], ["H", "4e", 0.2481, -0.0073, 0.3138], ["H", "4e", 0.3245, 0.0678, 0.6113], ["H", "4e", 0.441, 0.6359, 0.5183], ["Cl", "4e", 0.4539, 0.2006, 0.5195]], "relaxed_in": "r²SCAN+rVV10", "starting_structure": "a measured one from the Crystallography Open Database"}, "values": {"mean_charges_e": {"Cu": 0.77, "C": 0.14, "N": -0.75, "H": 0.08, "Cl": -0.69}, "charges_of_unlike_sites_e": {"C1": 0.53, "C2": 0.55, "C3": 0.0, "C4": 0.02, "C5": -0.02, "C6": -0.04, "C7": -0.04}, "mean_basin_volumes_Å3": {"Cu": 13.6, "C": 10.2, "N": 11.7, "H": 6.2, "Cl": 30.9}}, "ground_state": {"method": "r²SCAN+rVV10", "program": "our DFT code", "energy_above_hull_meV_per_atom": 289, "magnetic_order": "none"}, "notes_on_the_results": {"notes": ["The remaining notes are on the crystal's structure and ground state.", "The crystal's relaxation moved far from the starting structure.", "Its volume ends 6% smaller than in the measured structure from which it began. The calculation leaves out thermal and zero-point expansion."]}, "run_times": {"this_property": ["Our DFT code, r²SCAN+rVV10 single point with Bader charges (64 atoms, 72 k-points): 64 s on 16 vCPUs (AMD EPYC)."]}}